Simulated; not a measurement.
{"formula": "InP3O9", "space_group": "Cc", "property": "Seebeck coefficient against doping and temperature", "of": {"carriers": "holes"}, "method": {"name": "Boltzmann equation at a constant relaxation time, on HSE06's bands with spin–orbit coupling, as our own script fitted them to its levels and r²SCAN's", "program": "The DFT code and BoltzTraP2 26.3.1"}, "notes": ["BoltzTraP2 interpolated the bands from 84 k-points that symmetry leaves distinct, and misses further points near the edges by about 2 meV.", "Each mass is that of one parabolic band with as many holes and the same conductivity or Seebeck coefficient.", "The values without an axis are for grains of all orientations side by side. In so low a symmetry the axes are the conductivity's principal ones, which are found anew at each doping and temperature.", "While one sign of carrier conducts, the coefficient depends on how the relaxation time changes with energy, and not on its length. The second set of values has scattering in proportion to the density of states, which in doped crystals missed measurements by more, nearly always falling short, and sometimes had the wrong sign.", "Doping only moves the Fermi level in the static crystal's bands, which is crude at 10²¹ per cm³. Phonon drag and polarons are left out, and whether the crystal can be so doped or so heated isn't calculated.", "The remaining notes are on the crystal's structure and ground state.", "The gap in r²SCAN is typically 20 to 30% too narrow, by our tests."], "caution": "Some of these results are doubtful; see the notes after them.", "values": {"net_doping_per_cm3": [1e+18, 1e+19, 1e+20, 1e+21], "seebeck_coefficient_microvolt_per_K": {"300 K": [718, 520, 323, 137], "600 K": [794, 596, 397, 202], "900 K": [831, 633, 435, 237]}, "seebeck_coefficient_with_scattering_by_density_of_states_microvolt_per_K": {"300 K": [641, 443, 246, 67], "600 K": [744, 546, 348, 158], "900 K": [797, 598, 400, 206]}, "seebeck_coefficient_by_axis_microvolt_per_K": {"best conducting": {"300 K": [712, 514, 317, 130], "600 K": [784, 585, 387, 190], "900 K": [818, 620, 421, 223]}, "second": {"300 K": [712, 514, 318, 135], "600 K": [824, 626, 427, 232], "900 K": [860, 662, 464, 266]}, "third": {"300 K": [749, 551, 354, 164], "600 K": [795, 597, 399, 205], "900 K": [837, 639, 441, 244]}}, "conductivity_over_relaxation_time_1e18_per_ohm_m_s": {"300 K": [0.0035, 0.034, 0.33, 2.5], "600 K": [0.0017, 0.017, 0.17, 1.5], "900 K": [0.0012, 0.012, 0.12, 1.1]}, "conductivity_over_relaxation_time_by_axis_1e18_per_ohm_m_s": {"best conducting": {"300 K": [0.0068, 0.068, 0.65, 4.8], "600 K": [0.0032, 0.032, 0.31, 2.7], "900 K": [0.0021, 0.021, 0.21, 1.9]}, "second": {"300 K": [0.0019, 0.019, 0.19, 1.4], "600 K": [0.001, 0.01, 0.1, 0.94], "900 K": [0.00082, 0.0082, 0.081, 0.78]}, "third": {"300 K": [0.0016, 0.016, 0.16, 1.3], "600 K": [0.00095, 0.0095, 0.094, 0.83], "900 K": [0.00067, 0.0067, 0.067, 0.62]}}, "fermi_level_below_the_valence_band_top_eV": {"300 K": [-0.16, -0.1, -0.04, 0.02], "600 K": [-0.39, -0.27, -0.15, -0.03], "900 K": [-0.63, -0.46, -0.28, -0.09]}, "conductivity_mass_in_electron_masses": {"300 K": [8.1, 8.2, 8.5, 11], "600 K": [16, 16, 17, 19], "900 K": [24, 24, 24, 26]}, "seebeck_mass_in_electron_masses": {"300 K": [5.7, 5.7, 5.7, 5.4], "600 K": [5.1, 5.1, 5.1, 4.9], "900 K": [4.6, 4.6, 4.5, 4.4]}, "highest_power_factor_over_relaxation_time_1e10_W_per_m_K2_s": {"300 K": 5.3, "600 K": 6.1, "900 K": 6.2}, "doping_at_that_power_factor_per_cm3": {"300 K": 5e+20, "600 K": 1e+21, "900 K": 1e+21}, "seebeck_coefficient_at_that_power_factor_microvolt_per_K": {"300 K": 191, "600 K": 202, "900 K": 237}, "gap_of_these_bands_eV": 6.62}, "structure": {"cell": {"a": 13.616, "b": 6.611, "c": 9.703, "beta": 127.56}, "sites": [["In", "4a", 0, 0.2352, 0], ["P", "4a", 0.1447, 0.1045, 0.8289], ["P", "4a", 0.2438, 0.4291, 0.7293], ["P", "4a", 0.355, 0.0835, 0.671], ["O", "4a", 0.0367, 0.1198, 0.831], ["O", "4a", 0.1359, 0.0478, 0.2086], ["O", "4a", 0.1605, 0.4167, 0.0973], ["O", "4a", 0.1685, 0.3211, 0.785], ["O", "4a", 0.2599, 0.2599, 0.6267], ["O", "4a", 0.27, 0.073, 0.0189], ["O", "4a", 0.3661, 0.4944, 0.8902], ["O", "4a", 0.397, 0.0142, 0.3372], ["O", "4a", 0.4523, 0.1621, 0.6598]], "relaxed_in": "r²SCAN", "starting_structure": "a calculated one from the Materials Project"}, "ground_state": {"method": "r²SCAN", "program": "dft", "energy_above_hull_meV_per_atom": 0, "magnetic_order": "none"}, "notes_on_the_results": {"notes": ["The holes are so heavy that they may hop rather than move in bands, which the calculation assumes.", "The bands are r²SCAN's, corrected by a fit to HSE06's own levels at 37 k-points. Near the edges the fit misses a point that is left out of it by about 1 meV, on average.", "The bands have a gap of 6.62 eV, against a gap of 5.42 eV in r²SCAN with spin–orbit coupling.", "Within 0.3 eV of their top, the valence bands have maxima at Γ (one valley), at the zone-boundary point k = (0, 0, 0.5) (one valley, with one spin, 0.09 eV lower), at a point near k = (0.33, 0, −0.17) (2 valleys, 0.09 eV lower), at a point near k = (0.01, 0.35, 0) (2 valleys, 0.20 eV lower) and further off at other points. Here k is in the reciprocal axes of the conventional cell. Valleys with a barrier of under 15 meV between them count as one. Where the coupling parts the spins, a valley that is named for a point may lie beside it.", "The highest power factor is sought among the dopings of 10¹⁷ to 10²¹ per cm³ that give the coefficient the carriers' own sign, and leave the Fermi level within 0.5 eV of the gap. At 600 and 900 K it is still rising at one of those limits."], "on_the_method": {"known_error": "In our only tests with gaps over 1 eV in r²SCAN, on three oxides and TiCoSb, whose gaps reach 2.2 eV, it fell short of all 14 measured coefficients, typically by a third."}}, "run_times": {"this_property": ["r²SCAN+SOC single point with band energies, 4 runs (26 atoms, 36 k-points): from 28 s (bands at 5 k-points) to 1.9 min (bands at 70 k-points) on 16 vCPUs (AMD EPYC), summing to 4.0 min.", "Gaussian-process model of a hybrid's correction to the bands, 3 runs: 2 to 3 s each on 4 vCPUs (AMD EPYC), summing to 7 s.", "HSE06+SOC single point with band energies, 3 runs (26 atoms, 16 k-points, light settings): from 3.2 min (bands at 9 k-points) to 7.5 min (bands at 12 k-points) on 32 vCPUs (AMD EPYC), summing to 14 min.", "BoltzTraP2, band interpolation and Boltzmann transport (26 atoms, 32 bands, 84 irreducible k-points): 12 s on 4 vCPUs (AMD EPYC).", "BoltzTraP2, band interpolation and search for valleys (26 atoms, 32 bands, 84 irreducible k-points): 6 s on 4 vCPUs (AMD EPYC).", "Together these used 8.8 vCPU-hours."]}}